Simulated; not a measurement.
{"material": "amorphous SiO₂/largely crystalline HfO₂ with an oxide layer of 75% Mg and 25% Sr", "family": "dipole layers between amorphous silica and largely crystalline hafnia", "design": {"dopant": "Sr", "codopant": "Mg", "share": 75}, "added_cations_1e14_per_cm2": {"Mg": 5.44, "Sr": 1.81}, "method": "Learned potentials made this structure. NEP89 quenched the two films, and PET-MAD relaxed them, and then, with every mass set to 25 u, melted the middle of the stack at 5000 K, held it at 3200 K for 4.5 ps, cooled it to 1400 K in 9 ps and then to 100 K, and relaxed it. r²SCAN at 500 eV (PAW, Γ point, dipole correction) then relaxed it for up to 12 steps, towards 0.12 eV/Å. Atoms tagged 0 stayed where the potentials put them, and those tagged 2 moved as one body. The undoped stacks' and crystalline oxides' values were calculated beforehand in the DFT code, with the same PAW files. A threshold shift is the vacuum step of a blank, which is the same stack with a layer of HfO₂, less this stack's.", "check_against_measurements": "This method missed its check: for six elements, differences between mean shifts were 0.32 V off, where 0.25 was allowed and predicting no change gives 0.44. That supports a large change's direction, and not its size. The other quantities are unchecked. Measured with Sr alone, in other stacks: the most negative of five caps of unknown dose (Kirsch et al., Applied Physics Letters, 2008), whose shifts were 0.25 to 0.6 V in size (Sivasubramani et al., VLSI Symposium 2007).", "limits": "There is no silicon channel, gate metal or fixed charge, and the layer was put at the interface by hand. The potentials have no explicit long-range electrostatics. PET-MAD's energies favour large dipoles more than r²SCAN's do, so it probably exaggerates differences between layers. The slab's free faces can set its gap. The melt's height is fixed by an assumed volume for each oxide, which the added thickness mostly repeats.", "note": "This is one small glass. Its step scatters from glass to glass by 0.6 to 1.2 V, depending on the layer, so only the mean of many is a prediction. A state's shares are as the DFT code divides it among the atoms, and another division would give other shares.", "zero_of_the_shifts": "The blank only adds HfO₂ to HfO₂, which should shift nothing, yet its vacuum step lies 0.26 ± 0.05 V from that of the stack with no layer, for an unknown cause. So the zero of these shifts is unsure by about that much, and those from the blank were mostly more negative than the measured ones.", "threshold_shift_of_all_cells_V": {"mean": -0.595, "standard_error": 0.08, "cells": 128, "mean_from_the_stack_with_no_layer": -0.33}, "r2SCAN": {"vacuum_step_hafnia_less_silica_eV": -1.146, "slab_gap_eV": 4.112, "highest_filled_state_shares": {"O": 0.96, "Si": 0.02, "Hf": 0.0, "Mg": 0.02, "Sr": 0.0}, "lowest_empty_state_shares": {"O": 0.4, "Si": 0.0, "Hf": 0.6, "Mg": 0.0, "Sr": 0.0}, "threshold_shift_V": -0.716, "largest_force_left_eV_per_angstrom": 0.099, "dopants": {"Mg": {"effective_coordination_number": 4.01, "oxygen_bond_angstrom": 2.014, "share_of_its_oxygens_on_Si": 0.58, "share_of_its_oxygens_on_Hf": 0.58}, "Sr": {"effective_coordination_number": 4.53, "oxygen_bond_angstrom": 2.564, "share_of_its_oxygens_on_Si": 0.67, "share_of_its_oxygens_on_Hf": 0.56}}, "Si_O_Si_bridges": 40, "oxygens_on_one_Si": 16, "O_O_bonds": 0}, "structure_from_the_learned_potentials": {"cell_angstrom": [10.5, 10.5, 28.0], "elements": "O O O O Si O Si O O O O O Si O O Si Si Si O Si Si O O O Si O Si O O Si O O O Si O O O O O Si Si O O Si O O O O O Si Si O O O O O O Si Si O Si O O O Si Si O O Si O O Si O Hf Hf O O O O O O O O O O O O Hf O O Hf Hf O O O Hf Hf O O Hf O Hf Hf O Hf Hf Hf Hf O O Hf O Hf O O O O O O O O O O Hf O O O O Hf Hf Hf Hf O O O O Hf O Hf O O Hf O O Mg Mg Mg Sr Mg O Sr O O O Mg Mg O O O O", "tags": "0100111100100001010001101111000100100000111011001000101111110001101011012121122222111221122212221112111211211122221211112111212221121222222121111111111111111111", "positions_angstrom": [[7.958, 3.794, 7.627], [6.254, 8.49, 9.954], [5.118, 6.359, 5.327], [9.864, 5.05, 6.076], [2.888, 9.639, 9.55], [0.857, 2.926, 9.865], [4.599, 3.44, 10.285], [5.862, 10.311, 11.818], [9.252, 0.925, 7.778], [0.346, 1.408, 5.646], [4.466, 4.318, 11.628], [6.62, 9.999, 7.641], [1.799, 3.466, 8.59], [5.679, 4.941, 7.416], [5.818, 0.955, 5.468], [1.71, 7.329, 11.021], [1.825, 1.175, 6.323], [6.172, 8.706, 11.555], [1.164, 7.209, 6.534], [4.845, 2.131, 6.019], [5.746, 4.946, 5.783], [6.083, 3.827, 9.653], [4.963, 1.851, 10.614], [1.703, 10.051, 6.329], [0.878, 1.346, 10.565], [5.063, 7.874, 12.308], [8.433, 7.042, 12.223], [2.689, 3.972, 15.833], [5.318, 7.782, 7.657], [0.31, 5.913, 7.108], [3.46, 8.271, 5.982], [1.059, 1.639, 12.118], [8.858, 8.914, 8.808], [5.643, 9.071, 8.59], [2.881, 8.505, 10.7], [2.117, 8.838, 8.407], [7.311, 4.863, 5.318], [4.976, 3.59, 5.267], [1.847, 2.175, 7.611], [2.095, 8.552, 6.809], [9.562, 7.547, 9.465], [10.024, 0.532, 10.176], [7.454, 0.622, 9.838], [9.296, 1.217, 6.149], [9.703, 7.105, 13.163], [3.311, 3.602, 9.269], [4.357, 10.012, 8.908], [9.771, 6.56, 8.133], [8.673, 6.726, 10.607], [6.4, 3.652, 8.1], [5.002, 7.804, 6.057], [8.697, 2.614, 5.573], [0.344, 8.026, 10.366], [8.28, 0.032, 5.6], [9.472, 3.555, 12.284], [9.165, 1.596, 13.846], [1.678, 5.821, 10.464], [8.86, 0.072, 9.119], [6.383, 1.125, 10.968], [2.139, 7.127, 12.592], [6.719, 10.214, 6.004], [3.318, 1.574, 5.745], [5.481, 2.404, 7.529], [1.336, 4.389, 13.171], [8.302, 2.69, 12.983], [8.514, 4.124, 6.131], [2.153, 0.513, 9.982], [6.064, 8.851, 5.379], [3.243, 2.477, 15.413], [7.69, 8.545, 12.185], [1.253, 4.799, 7.84], [6.39, 6.293, 14.322], [6.24, 2.354, 20.909], [8.901, 9.372, 18.455], [7.705, 2.351, 22.302], [1.796, 2.701, 18.074], [10.165, 4.128, 19.081], [0.987, 5.854, 20.913], [0.987, 9.358, 20.909], [0.99, 2.357, 20.919], [8.963, 9.367, 20.712], [3.751, 7.608, 22.668], [7.544, 9.376, 16.824], [7.303, 3.486, 14.032], [2.478, 0.326, 18.292], [6.557, 4.099, 22.731], [3.714, 9.368, 20.713], [0.541, 2.703, 13.802], [7.637, 7.402, 18.339], [3.749, 4.106, 22.679], [5.127, 7.602, 21.203], [7.709, 5.851, 22.301], [7.154, 5.622, 15.618], [1.312, 7.607, 22.721], [8.965, 2.355, 20.72], [5.121, 0.604, 21.201], [8.162, 3.868, 15.893], [4.884, 9.327, 16.951], [7.866, 4.262, 17.966], [10.371, 0.607, 21.204], [7.605, 0.549, 18.616], [6.141, 7.706, 17.003], [3.737, 9.41, 18.63], [6.562, 7.602, 22.727], [3.71, 5.963, 18.595], [6.229, 0.567, 16.913], [7.71, 9.356, 22.298], [3.599, 2.213, 18.587], [10.072, 0.594, 19.067], [4.962, 0.661, 19.022], [2.459, 5.854, 22.298], [6.236, 9.353, 20.913], [2.458, 2.355, 22.307], [8.997, 4.106, 22.675], [1.904, 5.535, 17.923], [1.305, 0.604, 22.731], [7.248, 6.128, 12.921], [4.114, 2.339, 14.077], [6.225, 7.813, 14.896], [9.905, 2.367, 17.075], [8.996, 0.603, 22.677], [10.15, 7.605, 19.064], [4.482, 4.084, 18.979], [8.88, 5.842, 18.658], [6.554, 0.604, 22.727], [4.991, 7.608, 19.071], [3.747, 0.607, 22.675], [1.309, 4.108, 22.733], [10.374, 7.607, 21.2], [8.647, 2.277, 18.575], [0.893, 7.438, 17.21], [10.373, 4.104, 21.207], [10.384, 9.266, 17.004], [8.964, 5.857, 20.716], [9.001, 7.608, 22.669], [3.717, 5.852, 20.715], [2.458, 9.359, 22.297], [3.714, 2.359, 20.721], [5.121, 4.1, 21.207], [2.498, 7.892, 18.302], [6.238, 5.85, 20.916], [0.747, 4.065, 17.113], [4.64, 6.302, 16.851], [4.218, 1.869, 16.638], [3.392, 5.753, 15.451], [0.834, 6.257, 13.813], [0.63, 4.392, 11.34], [8.328, 9.713, 14.51], [3.975, 6.205, 12.289], [7.31, 2.248, 16.727], [4.415, 10.018, 13.958], [4.916, 5.557, 14.04], [6.287, 0.326, 14.982], [10.107, 3.991, 15.226], [0.803, 0.89, 17.519], [5.344, 3.607, 13.316], [1.726, 6.87, 15.474], [9.999, 5.89, 17.005], [1.789, 1.686, 15.185], [7.146, 2.11, 11.987]]}, "structure_after_r2SCAN": {"cell_angstrom": [10.5, 10.5, 28.0], "elements": "O O O O Si O Si O O O O O Si O O Si Si Si O Si Si O O O Si O Si O O Si O O O Si O O O O O Si Si O O Si O O O O O Si Si O O O O O O Si Si O Si O O O Si Si O O Si O O Si O Hf Hf O O O O O O O O O O O O Hf O O Hf Hf O O O Hf Hf O O Hf O Hf Hf O Hf Hf Hf Hf O O Hf O Hf O O O O O O O O O O Hf O O O O Hf Hf Hf Hf O O O O Hf O Hf O O Hf O O Mg Mg Mg Sr Mg O Sr O O O Mg Mg O O O O", "tags": "0100111100100001010001101111000100100000111011001000101111110001101011012121122222111221122212221112111211211122221211112111212221121222222121111111111111111111", "positions_angstrom": [[7.958, 3.794, 7.627], [6.273, 8.48, 9.934], [5.118, 6.359, 5.327], [9.864, 5.05, 6.076], [2.894, 9.625, 9.548], [0.86, 2.9, 9.854], [4.595, 3.431, 10.255], [5.85, 10.304, 11.778], [9.252, 0.925, 7.778], [0.346, 1.408, 5.646], [4.461, 4.318, 11.585], [6.62, 9.999, 7.641], [1.799, 3.466, 8.59], [5.679, 4.941, 7.416], [5.818, 0.955, 5.468], [1.69, 7.312, 10.965], [1.825, 1.175, 6.323], [6.183, 8.709, 11.531], [1.164, 7.209, 6.534], [4.845, 2.131, 6.019], [5.746, 4.946, 5.783], [6.087, 3.826, 9.648], [4.947, 1.84, 10.554], [1.703, 10.051, 6.329], [0.874, 1.321, 10.545], [5.081, 7.867, 12.276], [8.451, 7.054, 12.189], [2.684, 3.967, 15.674], [5.318, 7.782, 7.657], [0.31, 5.913, 7.108], [3.46, 8.271, 5.982], [1.031, 1.568, 12.102], [8.858, 8.914, 8.808], [5.643, 9.071, 8.59], [2.898, 8.459, 10.663], [2.117, 8.838, 8.407], [7.311, 4.863, 5.318], [4.976, 3.59, 5.267], [1.847, 2.175, 7.611], [2.095, 8.552, 6.809], [9.573, 7.557, 9.455], [10.016, 0.522, 10.163], [7.446, 0.618, 9.819], [9.296, 1.217, 6.149], [9.721, 7.139, 13.127], [3.314, 3.611, 9.241], [4.357, 10.012, 8.908], [9.771, 6.56, 8.133], [8.697, 6.72, 10.586], [6.4, 3.652, 8.1], [5.002, 7.804, 6.057], [8.697, 2.614, 5.573], [0.341, 8.077, 10.358], [8.28, 0.032, 5.6], [9.426, 3.548, 12.188], [9.149, 1.623, 13.792], [1.552, 5.834, 10.351], [8.851, 0.067, 9.112], [6.359, 1.116, 10.934], [2.155, 7.051, 12.51], [6.719, 10.214, 6.004], [3.318, 1.574, 5.745], [5.481, 2.404, 7.529], [1.306, 4.363, 13.02], [8.274, 2.696, 12.921], [8.514, 4.124, 6.131], [2.156, 0.493, 9.975], [6.064, 8.851, 5.379], [3.23, 2.459, 15.287], [7.708, 8.557, 12.145], [1.253, 4.799, 7.84], [6.414, 6.288, 14.259], [6.271, 2.363, 20.752], [8.942, 9.376, 18.313], [7.736, 2.36, 22.145], [1.82, 2.71, 17.931], [10.211, 4.145, 18.928], [1.018, 5.863, 20.756], [1.019, 9.367, 20.752], [1.021, 2.366, 20.762], [8.994, 9.376, 20.555], [3.782, 7.617, 22.511], [7.556, 9.362, 16.723], [7.293, 3.511, 13.97], [2.498, 0.334, 18.129], [6.588, 4.108, 22.574], [3.746, 9.377, 20.556], [0.536, 2.707, 13.716], [7.673, 7.407, 18.235], [3.781, 4.115, 22.522], [5.158, 7.611, 21.046], [7.741, 5.86, 22.144], [7.188, 5.652, 15.565], [1.344, 7.616, 22.564], [8.997, 2.364, 20.563], [5.152, 0.613, 21.044], [8.187, 3.867, 15.806], [4.886, 9.337, 16.775], [7.887, 4.273, 17.868], [10.402, 0.616, 21.047], [7.639, 0.544, 18.496], [6.166, 7.702, 16.911], [3.752, 9.425, 18.471], [6.594, 7.611, 22.57], [3.734, 5.972, 18.446], [6.264, 0.566, 16.807], [7.741, 9.365, 22.141], [3.62, 2.227, 18.439], [10.109, 0.608, 18.899], [4.987, 0.667, 18.861], [2.491, 5.863, 22.141], [6.268, 9.362, 20.756], [2.489, 2.364, 22.15], [9.028, 4.115, 22.518], [1.929, 5.548, 17.78], [1.337, 0.613, 22.574], [7.278, 6.127, 12.867], [4.081, 2.295, 13.943], [6.234, 7.816, 14.803], [9.887, 2.4, 16.914], [9.028, 0.612, 22.52], [10.198, 7.616, 18.912], [4.508, 4.092, 18.824], [8.916, 5.852, 18.513], [6.585, 0.613, 22.57], [5.032, 7.626, 18.904], [3.779, 0.616, 22.518], [1.34, 4.117, 22.576], [10.406, 7.616, 21.042], [8.66, 2.281, 18.443], [0.919, 7.444, 17.067], [10.405, 4.112, 21.05], [10.388, 9.26, 16.824], [8.995, 5.866, 20.558], [9.033, 7.617, 22.512], [3.748, 5.861, 20.558], [2.49, 9.368, 22.14], [3.746, 2.368, 20.564], [5.153, 4.109, 21.05], [2.534, 7.896, 18.145], [6.27, 5.859, 20.759], [0.776, 4.081, 16.977], [4.658, 6.297, 16.712], [4.232, 1.879, 16.496], [3.418, 5.737, 15.328], [0.832, 6.205, 13.729], [0.506, 4.422, 11.24], [8.432, 9.721, 14.438], [4.013, 6.2, 12.224], [7.3, 2.268, 16.646], [4.488, 9.913, 13.999], [4.957, 5.535, 13.966], [6.375, 0.339, 14.879], [10.128, 4.034, 15.1], [0.832, 0.93, 17.345], [5.338, 3.581, 13.251], [1.767, 6.869, 15.345], [10.025, 5.904, 16.856], [1.763, 1.675, 15.131], [7.102, 2.114, 11.95]]}, "run_times": ["melt and quench of 2 cells with the learned potential PET-MAD, 64 runs (160 atoms): 2,382 to 5,599 s each on 4 vCPUs (AMD EPYC, Intel Xeon).", "r²SCAN relaxation, 128 runs (160 atoms): 110 to 929 s each on 16 vCPUs (AMD EPYC, Intel Xeon).", "HSE06 single point, 4 runs (160 atoms): 426 to 671 s each on 16 vCPUs (AMD EPYC)."]}